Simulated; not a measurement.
{"formula": "Ga2SbTe4Cl7", "space_group": "P2_1/c", "property": "Bader charges", "method": {"name": "r²SCAN+rVV10, with Bader's analysis of the density", "program": "our DFT code", "known_error": "In our tests on over 100 crystals, our DFT code's and VASP's mean charges of an element differed by 0.01 e in the median, and by about 0.3 e at most, in perchlorates, where our DFT code's match a calculation with all the electrons."}, "notes": ["Sites are numbered by element in the order of the structure's list, and are given only where an element's atoms differ by 0.05 e or more.", "A Bader charge is not an oxidation state: in a salt it's usually smaller, and in an alloy it also counts how the atoms share the space.", "Our own script averages the atoms' charges, and gives any maximum of the density on a bond between two like atoms of a non-metal or metalloid to those atoms.", "The values leave out spin–orbit coupling.", "The remaining notes are on the crystal's structure and ground state.", "The gap of a halide in r²SCAN+rVV10 is typically 25 to 35% too narrow, by our tests.", "With spin–orbit coupling a gap in r²SCAN+rVV10 is usually too narrow, so it needn't be nearer the real one than the gap without."], "caution": "The crystal's structure or ground state is in some doubt; see the notes after the results.", "structure": {"cell": {"a": 7.184, "b": 18.943, "c": 14.099, "beta": 115.84}, "sites": [["Ga", "4e", 0.0699, 0.221, 0.2631], ["Ga", "4e", 0.2676, 0.6468, 0.9509], ["Sb", "4e", 0.1779, 0.0191, 0.9125], ["Te", "4e", 0.1015, 0.6034, 0.5064], ["Te", "4e", 0.4491, 0.016, 0.2603], ["Te", "4e", 0.4669, 0.6145, 0.6874], ["Te", "4e", 0.492, 0.0818, 0.0961], ["Cl", "4e", 0.0038, 0.083, 0.6313], ["Cl", "4e", 0.0096, 0.1123, 0.2868], ["Cl", "4e", 0.1926, 0.2176, 0.9062], ["Cl", "4e", 0.2351, 0.2365, 0.169], ["Cl", "4e", 0.2608, 0.7378, 0.838], ["Cl", "4e", 0.2953, 0.6998, 0.0915], ["Cl", "4e", 0.4527, 0.0924, 0.527]], "relaxed_in": "r²SCAN+rVV10", "starting_structure": "a measured one from the Crystallography Open Database"}, "values": {"mean_charges_e": {"Ga": 1.64, "Sb": 0.64, "Te": 0.06, "Cl": -0.6}, "charges_of_unlike_sites_e": {"Te1": -0.05, "Te2": 0.16, "Te3": 0.18, "Te4": -0.04}, "mean_basin_volumes_Å3": {"Ga": 11.0, "Sb": 28.9, "Te": 36.4, "Cl": 32.6}}, "ground_state": {"method": "r²SCAN+rVV10", "program": "our DFT code", "energy_above_hull_meV_per_atom": 0, "magnetic_order": "none"}, "notes_on_the_results": {"notes": ["The remaining notes are on the crystal's structure and ground state.", "The ground state's band edges weren't searched for again with spin–orbit coupling, so its gap with that may be too wide."]}, "run_times": {"this_property": ["Our DFT code, r²SCAN+rVV10 single point with Bader charges (56 atoms, 24 k-points): 60 s on 16 vCPUs (AMD EPYC)."]}}